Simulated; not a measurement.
{"formula": "MgHgSe2", "space_group": "P3m1", "property": "spin–orbit splittings at the band edges", "method": {"name": "r²SCAN with spin–orbit coupling", "program": "dft", "known_error": "In our tests on 11 semiconductors with no atom heavier than tellurium, r²SCAN's split-off energies were typically 5% under the measured ones (in Carrier and Wei, arXiv:cond-mat/0403409), while its gaps are usually too narrow, and its spin splittings have had only one test against measurement (Sakano et al., arXiv:1205.3005)."}, "notes": ["The bands, and so the gap, were made self-consistent with spin–orbit coupling, with no atom moved.", "The remaining notes are on the crystal's structure and ground state.", "Without spin–orbit coupling, a narrow gap in r²SCAN+rVV10 of a compound of Sb, Te, Hg or Tl can be too wide as well as too narrow.", "With spin–orbit coupling a gap in r²SCAN+rVV10 is usually too narrow, so it needn't be nearer the real one than the gap without."], "caution": "The crystal's structure or ground state is in some doubt; see the notes after the results.", "structure": {"cell": {"a": 4.061, "c": 6.881}, "sites": [["Mg", "1a", 0, 0, 0], ["Hg", "1b", "1/3", "2/3", 0.4706], ["Se", "1b", "1/3", "2/3", 0.8377], ["Se", "1c", "2/3", "1/3", 0.2608]], "relaxed_in": "r²SCAN+rVV10", "starting_structure": "a calculated one from the Alexandria database"}, "values": {"r²SCAN_gap_without_the_coupling_eV": 0.76, "r²SCAN_gap_with_the_coupling_eV": 0.65, "valence_top_at": "Γ", "conduction_bottom_at": "Γ", "valence_split_off_energy_eV": 0.33, "valence_spin_splitting_meV": 7, "valence_spin_splitting_coefficient_α_eV_Å": 0.09, "conduction_spin_splitting_meV": 6, "conduction_spin_splitting_coefficient_α_eV_Å": 0.51}, "ground_state": {"method": "r²SCAN+rVV10", "program": "dft", "energy_above_hull_meV_per_atom": 80, "magnetic_order": "none"}, "notes_on_the_results": {"notes": ["Without the coupling, the valence edge at Γ has three levels within 284 meV. With it, the second pair of levels there lies 159 meV lower than the first, and the third 493 meV lower. That fits one threefold level which the crystal field has split, with a split-off energy of 327 meV, though the levels' orbitals weren't examined.", "Without the coupling, the conduction edge isn't a threefold level that lies clear of the other bands, so it gets no split-off energy.", "Spins at the valence edge: the band's two branches lie 7.1 meV apart. The edge lies 0.038 Å⁻¹ from Γ, where time reversal makes them meet, and under 1 meV higher than the band there. Near Γ they part by 2αk, with a linear coefficient α of 0.09 eV Å along [0 0 1] and next to nothing across it. The two branches carry next to no spin.", "Spins at the conduction edge: the band's two branches lie 6.3 meV apart. The edge lies 0.006 Å⁻¹ from Γ, where time reversal makes them meet, and 1.5 meV lower than the band there. Near Γ they part by 2αk, with a linear coefficient α of 0.51 eV Å across [0 0 1] and next to nothing along it. The spins circle round the point at right angles to k, in Rashba's pattern. Their component along any one axis makes up at most 50% of their squared length, with each direction of k weighted by its splitting squared. Rashba's pattern makes up 100% of the spins' squared length, with the same weights.", "The remaining notes are on the crystal's structure and ground state.", "Another structure of this formula, one from Alexandria in space group Pmn2_1, lies 45 meV per atom below the crystal."]}, "run_times": {"this_property": ["r²SCAN single point, 2 runs (4 atoms): 8 s (144 k-points) and 12 s (450 k-points) on 4 vCPUs (Intel Xeon).", "r²SCAN single point with band energies, 2 runs (4 atoms, 288 k-points): 9 s (bands at 4 k-points) and 22 s (bands at 173 k-points) on 4 vCPUs (Intel Xeon).", "r²SCAN+SOC single point with band energies (4 atoms, 196 k-points, with a search for the band edges over many further k-points): 7 s on 16 vCPUs (AMD EPYC).", "Together these used 5.3 vCPU-minutes."]}}